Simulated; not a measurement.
{"formula": "TiFe3C", "space_group": "Pm-3m", "property": "magnetic ground state among collinear orders", "method": {"name": "r²SCAN", "program": "dft", "known_error": "On metals of V to Ni other than oxides and halides in our tests, it told rightly whether a magnet has a net moment or is an antiferromagnet in 82 of 96, made strong magnets' net moments 14% too large on average, and gave moments to 13 of 22 that have no magnetic order. Its competing phases and elements may have used any of our builds. Put on one zero, their energies agreed within 0.13 meV per atom in nine of ten, but about one magnetic run in fifty ended in another state."}, "notes": ["The moments are spins alone, and a site's is that within a sphere whose radius is about 0.4 of its atom's shortest bond.", "Moments that are too large can reverse the polarisation's sign, as they do in iron.", "In our tests r²SCAN made most magnetic metals' net moments too large, a few by over half. A weak moment can be several times too large, and even a large one may not be real."], "caution": "Some of these results are doubtful; see the notes after them.", "structure": {"cell": {"a": 3.829}, "sites": [["Ti", "1a", 0, 0, 0], ["Fe", "3c", 0, 0.5, 0.5], ["C", "1b", 0.5, 0.5, 0.5]], "relaxed_in": "r²SCAN", "starting_structure": "a calculated one from the Alexandria database"}, "values": {"magnetic_order": "ferrimagnetic", "kind_of_order_is_decided_in_this_method": true, "net_moment_μB_per_formula_unit": 1.73, "magnetisation_T": 0.36, "site_moments_μB": {"Ti": -0.48, "Fe": [2.04, -1.79]}, "spin_polarisation_at_fermi_level_percent": -51, "list_of_orders": [{"order": "the ground state's order (spins opposed in 2/3 of the Fe–Ti pairs at 2.71 Å, 2/3 of the Fe–Fe pairs at 2.71 Å and none of the Ti–Ti pairs at 3.83 Å)", "energy_meV_per_magnetic_atom": -106}, {"order": "spins opposed in half of the Fe–Fe pairs at 2.71 Å (no moment on Ti)", "energy_meV_per_magnetic_atom": -82}, {"order": "spins opposed in 2/3 of the Fe–Ti pairs at 2.71 Å, 2/3 of the Fe–Fe pairs at 2.71 Å and 1/3 of the Ti–Ti pairs at 3.83 Å (0.3 μB on Ti)", "energy_meV_per_magnetic_atom": -66}, {"order": "Fe opposed to Ti (spins opposed in all of the Fe–Ti pairs at 2.71 Å, none of the Fe–Fe pairs at 2.71 Å and none of the Ti–Ti pairs at 3.83 Å) (1.1 μB on Ti)", "energy_meV_per_magnetic_atom": 0}]}, "ground_state": {"method": "r²SCAN", "program": "dft", "energy_above_hull_meV_per_atom": 348}, "notes_on_the_results": {"notes": ["By their coarse meshes of k-points, the list's energies can be several meV off.", "The polarisation is averaged over about 0.1 eV, and is negative since it favours the minority spin.", "Spins are opposed in 2/3 of the Fe–Fe pairs at 2.71 Å and in none at 3.83 Å.", "This is the lowest state found from 20 collinear starts. The list's distances and energies, per Fe, are from rougher runs with fewer k-points, on one structure close to the final one. With the two compared states relaxed and with the full k-points, this state lies 126 meV per Fe below the state that parallel spins led to. Some spins of a parallel start turned over by themselves, so there is no relaxed parallel state to compare with.", "By our own fit to the orders' energies, the Fe–Fe pairs at 2.71 Å favour opposed spins, yet this order has 1/3 of them parallel. So a non-collinear order, which this search leaves out, is likely to be lower.", "In its magnetic order, a distortion strains the crystal by up to 0.5%, which is averaged out in the structure that is given."]}}